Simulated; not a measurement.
{"material": "amorphous Si₅₉La₄₁ oxynitride with 23% N", "family": "silicate, aluminate and oxynitride glasses", "design": {"Al": 0, "Mg": 0, "Sr": 0, "La": 41, "Y": 0, "Sc": 0, "Ta": 0, "Ti": 0, "nitrogen": 23}, "nominal_atomic_percent": {"Si": 22.61, "La": 15.71, "O": 47.5, "N": 14.19}, "method": "A learned potential (a NEP fitted to r²SCAN) cooled 16 melts of about 401 atoms from 3859 K at 7 K/ps in LAMMPS. Anions were kept from pairing in the melts, and any percentage of N in the name is of the anions. The densities and neighbours are the potential's, at 300 K, over the 16 that stayed amorphous. The mean coordination counts the anions around a cation, which lie within 3.2 Å of La and 2.1 Å of Si, or 0.1 Å more for nitrogen. The neighbours are counted in the same way. The rest are means over small cells, which the potential quenched faster. r²SCAN in the DFT code relaxed the atoms without spin, in a cell whose volume the potential had set, and HSE06 was run on the result. A gap lies between a cell's highest filled and lowest empty levels at Γ, so tail and defect states count. The formation energy is from the elements' crystals and O₂ and N₂ molecules, with no correction. The quench is many orders of magnitude faster than any real melt's, and the glass has no hydrogen or pores, so a deposited film may be denser or lighter. This composition may crystallise, unmix or lose nitrogen when it is really melted.", "check_against_measurements": {"summary": "This method's density was compared with 56 measurements on bulk silicate, aluminate and oxynitride glasses, of which 23 were new after the potential's last refit. It was 4% low on average and 11% low at worst, in the only glass with Ta, and a change between two glasses was off by 3.7% (root mean square). Only one glass had Ti, and every one with nitrogen also had Mg, Sr, Sc, Y or La. The number density is the same quantity over the known mean mass, so it has the same errors. No deposited film was compared, and nor was any gap, formation energy or coordination number.", "properties": {"density": {"bar": "met", "least_change_taken_as_resolved": "8%"}, "number density": {"bar": "met", "least_change_taken_as_resolved": "8%"}}}, "density_g_per_cm3": {"mean": 4.379, "standard_error": 0.007}, "atoms_per_nm3": {"mean": 69.875, "standard_error": 0.126}, "mean_coordination": {"mean": 5.309, "standard_error": 0.008}, "formation_energy_ev_per_atom": {"mean": -2.819, "standard_error": 0.022}, "r2scan_gap_ev": {"mean": 3.508, "standard_error": 0.108}, "hse06_gap_ev": {"mean": 4.594, "standard_error": 0.105}, "each_glass_density_g_per_cm3": [4.332, 4.403, 4.369, 4.351, 4.371, 4.349, 4.411, 4.382, 4.399, 4.409, 4.389, 4.348, 4.348, 4.436, 4.403, 4.361], "neighbours": {"La": {"O": {"number": 5.84, "distance_angstrom": 2.579}, "N": {"number": 1.354, "distance_angstrom": 2.705}}, "Si": {"O": {"number": 2.623, "distance_angstrom": 1.65}, "N": {"number": 1.378, "distance_angstrom": 1.716}}}, "small_cells": {"asked": 6, "relaxed": 6, "with_hse06": 6, "whose_relaxation_ended_early": 0, "with_crystalline_order": 0}, "run_times": ["a learned potential's quench at 7 K/ps in LAMMPS, 4 melts to a run, 4 runs (399 to 402 atoms): 4,103 to 4,413 s each on 4 vCPUs (AMD EPYC).", "a learned potential's quench of 6 small cells in LAMMPS (81 atoms): 210 s on 4 vCPUs (AMD EPYC).", "r²SCAN relaxation, 6 runs (78 to 81 atoms): 58 to 83 s each on 16 vCPUs (Intel Xeon).", "r²SCAN single point, 6 runs (78 to 81 atoms): 7 to 13 s each on 16 vCPUs (Intel Xeon).", "HSE06 single point, 6 runs (78 to 81 atoms): 17 to 31 s each on 16 vCPUs (Intel Xeon)."]}